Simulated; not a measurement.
{"formula": "Sr2Al2Ge3", "space_group": "C2/m", "property": "orbital make-up of the electronic states", "method": {"name": "r²SCAN, with Löwdin's projections of the states", "program": "our DFT code", "known_error": "In our tests on 61 crystals, our DFT code and VASP agreed within 0.05 eV on a centre and 1 point on a share nine times in ten, but another choice of orbitals often changes a share by 10 to 60% of itself, and typically moves a centre by 0.1 eV, or by 0.3 for an early metal's d and 0.7 for a metal's p."}, "notes": ["Our DFT code projects the states on free atoms' orbitals, made orthogonal by Löwdin's method, and our own script averages over energy, so counts and shares are approximate.", "A shell's centre is the mean energy of the middle 80% of its filled states, over all its element's atoms, and its marks are the means around their 10% and 90% points. Its count includes its share of the bonds, so a formally empty shell has one too.", "Energies are from the Fermi level, and states are counted down to −17 eV. A shell may have gaps between its marks, so its centre is a mean and needn't be a level. Weight in a distant band can pull a mark far out, and the centre too.", "Densities of states are of both spins, and are converged to about 5%, except beside narrow peaks and in dips. Those at the Fermi level are averaged over about 0.1 eV, so beside a steep edge they take in its tail.", "The rest of the states lies in shells that aren't named, such as most elements' outer s, or in no orbital, as between the atoms. Most metals' empty p shells aren't projected on, so their neighbours' counts and shares take in part of that weight.", "The empty d shell of Sr is projected on for the shares, and not for the counts.", "The d shell of Sr is wide enough to take in part of the neighbours' states, so its weight at the Fermi level can be too high."], "values": {"filled_shells": {"Al 3p": {"electrons_per_atom": 2.0, "centre_eV": -3.96, "lower_mark_eV": -9.1, "upper_mark_eV": -1.0}, "Ge 4s": {"electrons_per_atom": 1.5, "centre_eV": -8.03, "lower_mark_eV": -9.9, "upper_mark_eV": -3.5}, "Ge 4p": {"electrons_per_atom": 3.5, "centre_eV": -2.02, "lower_mark_eV": -4.9, "upper_mark_eV": -0.4}}, "states_at_the_fermi_level_per_eV_per_atom": 0.33, "mean_states_per_eV_per_atom_in_ranges_from_the_fermi_level": {"−1.5 to 0 eV": 0.55, "−0.3 to 0 eV": 0.42, "0 to 0.3 eV": 0.23, "0 to 1.5 eV": 0.16}, "shares_at_the_fermi_level_percent": {"Ge 4p": 69, "Sr 4d": 18, "Al 3p": 7, "Ge 4s": 1, "the rest": 4}, "states_at_the_fermi_level_per_eV_per_atom_of_its_element": {"Sr 4d": 0.22, "Al 3p": 0.082, "Ge 4s": 0.009, "Ge 4p": 0.54}}, "structure": {"cell": {"a": 16.777, "b": 4.207, "c": 12.2, "beta": 125.41}, "sites": [["Sr", "4i", 0.1174, 0, 0.4587], ["Sr", "4i", 0.2329, 0, 0.8388], ["Al", "4i", 0.0815, 0, 0.1426], ["Al", "4i", 0.4673, 0, 0.1938], ["Ge", "4i", 0.1064, 0, 0.9535], ["Ge", "4i", 0.3498, 0, 0.7112], ["Ge", "4i", 0.4327, 0, 0.3809]], "relaxed_in": "r²SCAN", "starting_structure": "a calculated one from the Alexandria database"}, "ground_state": {"method": "r²SCAN", "program": "our DFT code", "energy_above_hull_meV_per_atom": 29, "magnetic_order": "none"}, "notes_on_the_results": {"notes": ["Within 1.5 eV of the Fermi level the density of states, per eV and atom and averaged over about 0.1 eV, is highest (0.77) at −1.00 eV. It stays above half of that from −2.58 to −0.08 eV, which reaches beyond those 1.5 eV. Within 1.5 eV of the Fermi level it is lowest (0.058) at +0.55 eV."]}, "run_times": {"this_property": ["Our DFT code, r²SCAN single point with density of states, 2 runs (14 atoms, 9×9×9 k-mesh, 17×17×17 k-mesh for the density of states): 3.8 to 3.9 min each on 16 vCPUs (AMD EPYC).", "Of these, the runs added for the analysis of the shells (methods run: r²SCAN) used 62 vCPU-minutes.", "Of these, the runs added for the analysis of the Fermi level (methods run: r²SCAN) used 60 vCPU-minutes.", "A calculation may also rest on runs that weren't added for it."]}}